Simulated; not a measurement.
{"formula": "ZrS3", "space_group": "P2_1/m", "property": "cell", "units": {"volume": "Å³ per atom", "a": "Å", "b": "Å", "c": "Å", "β": "degrees"}, "notes": ["A calculated cell leaves out zero-point and thermal expansion, unless its method names them.", "The starting structure is a calculated one from the Materials Project, with 8 atoms in the primitive cell.", "A method without structure_from relaxed the crystal itself. Its time sums all of its runs on this crystal, with any search of magnetic orders. A method with structure_from starts from that ground state, whose runs its time leaves out, and so does one with relaxed_again_from, which then relaxes the crystal by its own method. Runs on elements and free atoms, which many crystals share, are mostly left out too. Machines differ, so like runs' times can differ severalfold. K-points are counted before symmetry."], "caution": "Some of these results are doubtful; see the notes after them.", "calculated": {"the local density approximation": [{"method": "LDA", "program": "our DFT code", "values": {"volume": 19.61, "a": 5.017, "b": 3.576, "c": 8.813, "β": 97.1}, "vCPU_hours": 0.14, "longest_run": "Our DFT code, LDA relaxation (8 atoms, 120 k-points, 8 steps): 19 s on 4 vCPUs (AMD EPYC)"}], "GGAs": [{"method": "BLYP", "program": "our DFT code", "caution": "Some of these results are doubtful; see the notes after them.", "values": {"volume": 35.45, "a": 5.323, "b": 3.719, "c": 14.337, "β": 92.32}, "vCPU_hours": 0.1, "longest_run": "Our DFT code, BLYP relaxation (8 atoms, 60 k-points, 30 steps): 46 s on 4 vCPUs (AMD EPYC)", "notes_on_the_results": {"notes": ["Its relaxation moved far from the starting structure, so its bonding may differ from the real crystal's."]}}, {"method": "PBE", "program": "our DFT code", "values": {"volume": 23.36, "a": 5.194, "b": 3.65, "c": 9.9, "β": 95.23}, "vCPU_hours": 0.063, "longest_run": "Our DFT code, PBE relaxation (8 atoms, 60 k-points, 10 steps): 17 s on 4 vCPUs (AMD EPYC)"}, {"method": "PBEsol", "program": "our DFT code", "values": {"volume": 20.63, "a": 5.08, "b": 3.601, "c": 9.091, "β": 97.14}, "vCPU_hours": 0.088, "longest_run": "Our DFT code, PBEsol relaxation (8 atoms, 60 k-points, 9 steps): 15 s on 4 vCPUs (AMD EPYC)"}, {"method": "revPBE", "program": "our DFT code", "caution": "Some of these results are doubtful; see the notes after them.", "values": {"volume": 27.71}, "vCPU_hours": 0.13, "longest_run": "Our DFT code, revPBE relaxation (8 atoms, 60 k-points, 20 steps): 28 s on 4 vCPUs (AMD EPYC)", "notes_on_the_results": {"notes": ["Its relaxed structure has space group Pmmn."]}}, {"method": "RPBE", "program": "our DFT code", "caution": "Some of these results are doubtful; see the notes after them.", "values": {"volume": 26.16}, "vCPU_hours": 0.087, "longest_run": "Our DFT code, RPBE relaxation (8 atoms, 60 k-points, 12 steps): 23 s on 4 vCPUs (AMD EPYC)", "notes_on_the_results": {"notes": ["Its relaxed structure has space group Pmmn."]}}], "GGAs with dispersion forces": [{"method": "BEEF-vdW", "program": "VASP 6.6.1", "values": {"volume": 22.46, "a": 5.232, "b": 3.656, "c": 9.466, "β": 97.17}}, {"method": "optB86b-vdW", "program": "VASP 6.6.1", "values": {"volume": 20.75, "a": 5.134, "b": 3.623, "c": 8.994, "β": 97.17}}, {"method": "optB88-vdW", "program": "VASP 6.6.1", "values": {"volume": 21.16, "a": 5.168, "b": 3.646, "c": 9.055, "β": 97.05}}, {"method": "PBE+D3", "program": "our DFT code", "values": {"volume": 20.26, "a": 5.085, "b": 3.609, "c": 8.899, "β": 97.04}, "vCPU_hours": 0.063, "longest_run": "Our DFT code, PBE+D3 relaxation (8 atoms, 60 k-points, 8 steps): 11 s on 4 vCPUs (Intel Xeon)"}, {"method": "rev-vdW-DF2", "program": "VASP 6.6.1", "values": {"volume": 20.76, "a": 5.133, "b": 3.626, "c": 8.993, "β": 97.14}}, {"method": "revPBE+D3", "program": "our DFT code", "values": {"volume": 19.56, "a": 5.044, "b": 3.588, "c": 8.716, "β": 97.14}, "vCPU_hours": 0.068, "longest_run": "Our DFT code, revPBE+D3 relaxation (8 atoms, 60 k-points, 8 steps): 12 s on 4 vCPUs (AMD EPYC)"}, {"method": "rVV10", "program": "VASP 6.6.1", "values": {"volume": 21.39, "a": 5.187, "b": 3.674, "c": 9.044, "β": 96.86}}, {"method": "vdW-DF-cx", "program": "VASP 6.6.1", "values": {"volume": 20.44, "a": 5.106, "b": 3.607, "c": 8.951, "β": 97.32}}, {"method": "vdW-DF2", "program": "VASP 6.6.1", "values": {"volume": 23.04, "a": 5.32, "b": 3.737, "c": 9.333, "β": 96.68}}, {"method": "vdW-DF3-opt2", "program": "VASP 6.6.1", "values": {"volume": 20.57, "a": 5.12, "b": 3.62, "c": 8.948, "β": 97.14}}], "meta-GGAs": [{"method": "LAK", "program": "VASP 6.6.1", "values": {"volume": 22.17, "a": 5.25, "b": 3.689, "c": 9.231, "β": 97.15}}, {"method": "MS2", "program": "VASP 6.6.1", "values": {"volume": 21.86, "a": 5.173, "b": 3.636, "c": 9.374, "β": 97.39}}, {"method": "OFR2", "program": "VASP 6.6.1", "values": {"volume": 20.85, "a": 5.126, "b": 3.623, "c": 9.077, "β": 98.17}}, {"method": "revTPSS", "program": "VASP 6.6.1", "caution": "Some of these results are doubtful; see the notes after them.", "values": {"volume": 24.31, "a": 5.176, "b": 3.627, "c": 10.428, "β": 96.52}, "notes_on_the_results": {"notes": ["Its relaxation moved far from the starting structure, so its bonding may differ from the real crystal's."]}}, {"method": "r²SCAN", "program": "our DFT code", "values": {"volume": 21.69, "a": 5.185, "b": 3.65, "c": 9.248, "β": 97.44}, "vCPU_hours": 0.058, "longest_run": "Our DFT code, r²SCAN relaxation (8 atoms, 60 k-points, 6 steps): 13 s on 4 vCPUs (AMD EPYC)"}, {"method": "r²SCAN+D3", "program": "our DFT code", "values": {"volume": 20.81, "a": 5.138, "b": 3.633, "c": 8.993, "β": 97.27}, "vCPU_hours": 0.068, "longest_run": "Our DFT code, r²SCAN+D3 relaxation (8 atoms, 60 k-points, 8 steps): 13 s on 4 vCPUs (Intel Xeon)"}, {"method": "r²SCAN+D4", "program": "our DFT code", "values": {"volume": 21.11, "a": 5.155, "b": 3.64, "c": 9.075, "β": 97.33}, "vCPU_hours": 0.071, "longest_run": "Our DFT code, r²SCAN+D4 relaxation (8 atoms, 60 k-points, 8 steps): 13 s on 4 vCPUs (Intel Xeon)"}, {"method": "r²SCAN+rVV10", "program": "our DFT code", "values": {"volume": 20.92, "a": 5.147, "b": 3.637, "c": 9.014, "β": 97.38}, "vCPU_hours": 0.067, "longest_run": "Our DFT code, r²SCAN+rVV10 relaxation (8 atoms, 60 k-points, 8 steps): 7 s on 4 vCPUs (AMD EPYC)"}, {"method": "r²SCAN-L", "program": "VASP 6.6.1", "values": {"volume": 21.55, "a": 5.181, "b": 3.644, "c": 9.21, "β": 97.55}}, {"method": "SCAN", "program": "VASP 6.6.1", "values": {"volume": 21.64, "a": 5.18, "b": 3.651, "c": 9.237, "β": 97.69}}], "hybrid functionals": [{"method": "B3LYP", "program": "our DFT code", "caution": "Some of these results are doubtful; see the notes after them.", "values": {"volume": 32.98, "a": 5.271, "b": 3.694, "c": 13.564, "β": 92.45}, "vCPU_hours": 0.86, "longest_run": "Our DFT code, B3LYP relaxation (8 atoms, 32 k-points, 34 steps): 2.2 min on 16 vCPUs (AMD EPYC)", "notes_on_the_results": {"notes": ["Its relaxation moved far from the starting structure, so its bonding may differ from the real crystal's."]}}, {"method": "HSE06", "program": "our DFT code", "values": {"volume": 22.61, "a": 5.172, "b": 3.633, "c": 9.69, "β": 96.55}, "vCPU_hours": 0.28, "longest_run": "Our DFT code, HSE06 relaxation (8 atoms, 32 k-points, 9 steps): 30 s on 16 vCPUs (AMD EPYC)"}, {"method": "HSE06+D3", "program": "our DFT code", "values": {"volume": 19.77, "a": 5.053, "b": 3.589, "c": 8.788, "β": 97.11}, "vCPU_hours": 0.24, "longest_run": "Our DFT code, HSE06+D3 relaxation (8 atoms, 32 k-points, 7 steps): 25 s on 16 vCPUs (AMD EPYC)"}, {"method": "HSEsol", "program": "our DFT code", "values": {"volume": 20.81, "a": 5.1, "b": 3.604, "c": 9.132, "β": 97.37}, "vCPU_hours": 0.85, "longest_run": "Our DFT code, HSEsol relaxation (8 atoms, 32 k-points, 7 steps): 2.1 min on 16 vCPUs (Intel Xeon)"}, {"method": "PBE0", "program": "our DFT code", "values": {"volume": 22.63, "a": 5.172, "b": 3.633, "c": 9.701, "β": 96.67}, "vCPU_hours": 0.34, "longest_run": "Our DFT code, PBE0 relaxation (8 atoms, 32 k-points, 9 steps): 44 s on 16 vCPUs (Intel Xeon)"}, {"method": "r²SCAN0", "program": "our DFT code", "values": {"volume": 21.53, "a": 5.173, "b": 3.637, "c": 9.237, "β": 97.57}, "vCPU_hours": 0.28, "longest_run": "Our DFT code, r²SCAN0 relaxation (8 atoms, 32 k-points, 8 steps): 28 s on 16 vCPUs (AMD EPYC)"}, {"method": "r²SCANh", "program": "our DFT code", "values": {"volume": 21.64, "a": 5.183, "b": 3.644, "c": 9.247, "β": 97.52}, "vCPU_hours": 0.37, "longest_run": "Our DFT code, r²SCANh relaxation (8 atoms, 32 k-points, 5 steps): 52 s on 16 vCPUs (Intel Xeon)"}]}, "without_a_value": [{"methods": ["AM05 in VASP"], "why": "It gave no result. The electrons did not reach self-consistency."}], "notes_on_the_results": {"notes_on_several_methods": [{"methods": ["BLYP", "revPBE", "RPBE", "B3LYP"], "note": "Its layers, chains or molecules are all but unbound in this functional, so its volume probably depends on where the relaxation stopped."}]}}